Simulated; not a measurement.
{"formula": "GaNb4Te8", "space_group": "R3m", "property": "refractive index and optical absorption", "method": {"name": "r²SCAN+rVV10 by independent particles, moved to HSE06's gap, without excitons, local fields, phonons or spin–orbit coupling", "program": "dft", "known_error": "We have no test on magnets, and in our tests on 54 other crystals with direct gaps over 1.2 eV, it missed the refractive index measured below the gap by 3% on average."}, "notes": ["Spin–orbit coupling, which is left out, may change the gap and this spectrum.", "The onsets share the error of HSE06's gap. In our one test on a magnet of a 4d or 5d metal HSE06's gap was about 2 eV wider than the measured one, and in 44 magnetic insulators of 3d metals it missed by 0.7 eV on average.", "Coordinates of k are in the reciprocal axes of the conventional cell.", "The remaining notes are on the crystal's structure and ground state.", "r²SCAN+rVV10 can choose the wrong magnetic order, or give one to a crystal that really has none."], "caution": "Some of these results are doubtful; see the notes after them.", "values": {"refractive_index_at_long_wavelengths": 4.12, "electronic_permittivity": 16.9, "refractive_index_at_589_nm": 3.36, "refractive_index_at_589_nm_by_polarisation": {"across c": 3.33, "along c": 3.44}, "birefringence_at_long_wavelengths": 0.1, "birefringence_at_589_nm": 0.11, "abbe_number": null, "onset_of_direct_absorption_at_1_per_μm_eV": 0.9, "onset_above_band_gap_eV": 0.21, "onset_of_direct_absorption_at_10_per_μm_eV": 1.01, "direct_absorption_at_589_nm_per_μm": 21, "efficiency_of_an_ideal_solar_cell_0.5_μm_thick_by_direct_absorption_percent": 20.0}, "structure": {"cell": {"a": 7.859, "c": 19.689}, "sites": [["Ga", "3a", 0, 0, 0], ["Nb", "3a", 0, 0, 0.3895], ["Nb", "9b", 0.2044, 0.7956, 0.1975], ["Te", "3a", 0, 0, 0.1337], ["Te", "3a", 0, 0, 0.6357], ["Te", "9b", 0.1804, 0.8196, 0.4482], ["Te", "9b", 0.1795, 0.8205, 0.9491]], "relaxed_in": "r²SCAN+rVV10", "starting_structure": "a calculated one, made by putting other elements into a structure from the Materials Project or the Crystallography Open Database and relaxing it with the learned potential PET-OMat"}, "ground_state": {"method": "r²SCAN+rVV10", "program": "dft", "energy_above_hull_meV_per_atom": 12, "magnetic_order": "ferromagnetic"}, "notes_on_the_results": {"notes": ["Every transition is moved up by 0.45 eV, which makes the least direct gap 0.84 eV, as in HSE06. The band gap in HSE06 is 0.70 eV, and without a phonon or the flip of a spin nothing is absorbed between the two.", "The transition across r²SCAN+rVV10's least direct gap, at the zone-boundary point k = (0, 0.5, 1), is forbidden or nearly so: its Kane energy 2|p|²/m is under 0.01 eV. The first transition at that point whose mean Kane energy is 1 eV or more lies 2.09 eV higher.", "The polarisations' onsets lie close together: their spread, from where one reaches 1 per μm to where all do, is 0.01 eV.", "Up to 8 eV, the mean ε₂, smoothed by 0.1 eV, has peaks of 16 at 1.4 eV, 14 at 4.0 eV and 17 at 5.0 eV.", "Light of 589 nm lies above the direct gap, so the index there is the real part of a complex one, which we haven't tested and which can change fast with the wavelength. The mean index rises by 0.0676 from 656 to 486 nm, for an Abbe number of 35.2, which doesn't count, since the crystal absorbs at or near those wavelengths.", "Sunlight (AM1.5G) offers 60.8 mA/cm² above the band gap of 0.70 eV, of which a film 500 nm thick on a mirror, with no reflection at its front, absorbs 52.0 by direct transitions. With only the radiative loss of a perfect absorber with that gap, a film's efficiency would be 20.0%. That is as uncertain as the absorption near the edge.", "The shift exceeds the gap that it corrects, so the strength of the absorption near the edge is uncertain. Where that absorption is strong, the index is uncertain too, even at long wavelengths. In a magnet one shift for all transitions is crude, and those within an ion's own shell, which colour many such crystals, are missing. If p, d or f levels of Te form a band edge, spin–orbit coupling mixes them, which can brighten a weak or forbidden transition, though not one that parity forbids.", "HSE06 can hold up moments and open a false gap in a compound of a 4d or 5d metal that is really a metal, as many ruthenates and molybdates are.", "The remaining notes are on the crystal's structure and ground state.", "The crystal's relaxation began in space group F-43m with 13 atoms in the primitive cell, and didn't keep that symmetry.", "Calculated moments can open a gap as narrow as this crystal's in one that is really a metal, as r²SCAN's do in TaSe₂, though a real gap may also be wider."]}, "run_times": {"this_property": ["HSE06 single point with band energies, 3 runs (13 atoms, 3×3×3 k-mesh, bands at 5 k-points, spin-polarised): 89 s to 2.2 min each on 16 vCPUs (AMD EPYC), summing to 5.6 min.", "PBEsol+U single point, 7 runs (13 atoms, 2×2×2 k-mesh, spin-polarised): 8 to 19 s each on 4 vCPUs (AMD EPYC), summing to 85 s.", "PBEsol+U search for the lowest filling of the orbitals (13 atoms, 2×2×2 k-mesh, spin-polarised, light settings): 6.5 min on 4 vCPUs (AMD EPYC).", "PBEsol+U single point (13 atoms, 2×2×2 k-mesh, spin-polarised): 30 s on 4 vCPUs (AMD EPYC).", "r²SCAN+rVV10 single point with independent-particle optics (13 atoms, 5×5×5 k-mesh, 181 bands, k·p interpolation between the k-points, spin-polarised): 60 s on 16 vCPUs (AMD EPYC).", "r²SCAN+rVV10 single point with independent-particle optics (13 atoms, 5×5×5 k-mesh, 1 k-point for the optics, 37 empty bands, spin-polarised): 55 s on 16 vCPUs (AMD EPYC).", "Together these used 2.6 vCPU-hours."]}}